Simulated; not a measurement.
{"formula": "Na6Ge2Se7", "space_group": "C2/c", "property": "effective masses", "method": {"name": "r²SCAN+rVV10 without spin–orbit coupling or phonons, as the bare bands' conductivity masses, averaged over each edge's carriers at 300 K", "program": "The DFT code and BoltzTraP2 26.3.1", "known_error": "In our tests against HSE06 with spin–orbit coupling, r²SCAN's mean masses were 8% off for the electrons of 12 semiconductors and 13% off for the holes of nine, which were mostly too light."}, "notes": ["A carrier's mass is the harmonic mean over directions.", "The distance to the next band is the least at one k-point, among the states within 0.1 eV of the edge.", "The remaining notes are on the crystal's structure and ground state.", "The gap in r²SCAN+rVV10 is typically 20 to 30% too narrow, by our tests."], "structure": {"cell": {"a": 9.359, "b": 10.889, "c": 15.703, "beta": 104.58}, "sites": [["Na", "4a", 0, 0, 0], ["Na", "4e", 0, 0.0804, 0.25], ["Na", "8f", 0.1198, 0.3551, 0.575], ["Na", "8f", 0.2256, 0.2218, 0.86], ["Ge", "8f", 0.158, 0.4175, 0.3625], ["Se", "4e", 0, 0.5404, 0.25], ["Se", "8f", 0.0493, 0.238, 0.397], ["Se", "8f", 0.1237, 0.127, 0.6789], ["Se", "8f", 0.196, 0.4328, 0.9744]], "relaxed_in": "r²SCAN+rVV10", "starting_structure": "a measured one from the Crystallography Open Database"}, "values": {"electron_mass_mₑ": 0.4, "electron_masses_by_direction_mₑ": {"at 5° from the normal to the ab plane": 0.44, "across that direction": 0.38}, "electron_density_of_states_mass_mₑ": 0.37, "effective_density_of_conduction_states_at_300_K_per_cm3": 5.6e+18, "conduction_bottom_at": "Γ", "distance_to_the_next_conduction_band_eV": 0.31, "hole_mass_mₑ": 2.7, "hole_masses_by_direction_mₑ": {"at 19° from [10−1]": 1.1, "at 10° from [101]": 10, "along b": 10}, "hole_density_of_states_mass_mₑ": 4.9, "effective_density_of_valence_states_at_300_K_per_cm3": 2.8e+20, "valence_top_at": "Γ", "distance_to_the_next_valence_band_eV": 0.0}, "ground_state": {"method": "r²SCAN+rVV10", "program": "dft", "energy_above_hull_meV_per_atom": 0, "magnetic_order": "none"}, "run_times": {"this_property": ["r²SCAN+rVV10 single point with band energies, 6 runs (30 atoms, 18 k-points): from 16 s (bands at 24 k-points) to 3.3 min (bands at 320 k-points) on 16 vCPUs (AMD EPYC), summing to 13 min.", "BoltzTraP2, band interpolation and Boltzmann transport (30 atoms, 11 bands, 688 irreducible k-points): 14 s on 4 vCPUs (AMD EPYC).", "Together these used 3.4 vCPU-hours."]}}